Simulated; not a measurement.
{"formula": "GaZrSbO6", "space_group": "P4_2nm", "property": "relaxed structure and formation energy", "method": {"name": "r²SCAN", "program": "dft", "known_error": "On oxides and halides in our tests, it missed measured formation enthalpies by 0.07 eV per atom and volumes by 1% on average. Its competing phases and elements may have used any of our builds. Put on one zero, their energies agreed within 0.13 meV per atom in nine of ten, but about one magnetic run in fifty ended in another state."}, "notes": ["A learned potential took the relaxation's first steps, and DFT finished it. No distortion of lower symmetry was looked for, except any that an order of spins or orbitals brings, so the crystal may be unstable against one.", "The values with spin–orbit coupling rest on a further run, with no atom moved. All the others leave it out.", "The hull is built from a list of measured and predicted phases of these elements, in the same method. Most of those were relaxed by a learned potential and then loosely by DFT, which in a few left the potential's cell as it was.", "In our tests the cohesive energies of 22 transition metals missed by 0.4 eV per atom on average, and a compound carries its elements' errors in proportion.", "A label such as O1 counts that element's sites, in the structure's order.", "Our list of phases has no other structure of this formula, so none was compared.", "The gap in r²SCAN is typically 20 to 30% too narrow, by our tests."], "structure": {"cell": {"a": 4.706, "c": 9.338}, "sites": [["Ga", "2a", 0, 0, 0], ["Zr", "2a", 0, 0, 0.3316], ["Sb", "2a", 0, 0, 0.6668], ["O", "4c", 0.1866, 0.1866, 0.8327], ["O", "4c", 0.1992, 0.1992, 0.5075], ["O", "4c", 0.2007, 0.2007, 0.161]], "relaxed_in": "r²SCAN", "before_relaxation": {"source": "a calculated one from the Alexandria database", "space_group": "P4_2nm", "cell": {"a": 4.773, "c": 9.455}, "sites": [["Ga", "2a", 0, 0, 0], ["Zr", "2a", 0, 0, 0.3317], ["Sb", "2a", 0, 0, 0.6673], ["O", "4c", 0.1864, 0.1864, 0.8331], ["O", "4c", 0.1982, 0.1982, 0.5076], ["O", "4c", 0.2004, 0.2004, 0.1619]]}}, "values": {"formation_energy_eV_per_atom": -2.396, "energy_above_hull_meV_per_atom": 49, "cohesive_energy_eV_per_atom": 5.52, "band_gap_eV": 3.32, "gap_is_direct": true, "least_direct_gap_eV": 3.32, "density_g_per_cm3": 6.08, "volume_Å3_per_atom": 11.49, "magnetic_order": "none", "formation_energy_with_spin_orbit_eV_per_atom": -2.392, "band_gap_with_spin_orbit_eV": 3.32, "least_direct_gap_with_spin_orbit_eV": 3.32, "dimensions_of_bonding": 3, "is_polar": true, "nearest_neighbours_Å": {"Sb–O": 1.99, "Ga–O": 2.0, "Zr–O": 2.08}, "neighbours": {"Ga": "6 O (4 at 2.00 and 2 at 2.01 Å) [GaO₆ octahedron, angles 77 to 100°]", "Zr": "6 O (2 at 2.08, 2 at 2.09 and 2 at 2.11 Å) [ZrO₆ octahedron, angles 78 to 101°]", "Sb": "6 O at 1.99 Å [SbO₆ octahedron, angles 77 to 100°]", "O1": "1 Sb at 1.99 Å, 1 Ga at 2.00 Å and 1 Zr at 2.09 Å", "O2": "1 Sb at 1.99 Å, 1 Ga at 2.00 Å and 1 Zr at 2.11 Å", "O3": "1 Sb at 1.99 Å, 1 Ga at 2.01 Å and 1 Zr at 2.08 Å"}, "shortest_distances_of_other_pairs_Å": {"Ga–Zr": 3.1, "Ga–Sb": 3.11, "Zr–Sb": 3.13}, "lowest_mixture_of_other_formulas": [{"formula": "GaSbO4", "space_group": "I4_1md", "share_of_atoms": 0.667, "formation_energy_eV_per_atom": -1.797, "structure_is_from": "OQMD"}, {"formula": "ZrO2", "space_group": "P2_1/c", "share_of_atoms": 0.333, "formation_energy_eV_per_atom": -3.742, "structure_is_from": "the Materials Project"}], "energy_above_that_mixture_meV_per_atom": 49}, "notes_on_the_results": {"notes": ["Through its 6 O, Ga shares edges with 1 Zr and 1 Sb, and corners with 4 Zr and 4 Sb. Through its 6 O, Zr shares edges with 1 Ga and 1 Sb, and corners with 4 Ga and 4 Sb. Through its 6 O, Sb shares edges with 1 Ga and 1 Zr, and corners with 4 Ga and 4 Zr.", "The formation energy is relative to α-Ga, ω-Zr (lower in r²SCAN than its usual form), rhombohedral Sb and O₂ molecules.", "No moments survive from a start with parallel spins.", "The band gap is direct, at Γ."]}, "run_times": {"relaxation_and_ground_state": ["The learned potential PET-MAD, first guess at the structure, which DFT may not use (18 atoms): 15 s on 4 vCPUs (AMD EPYC).", "r²SCAN single point, 3 runs (18 atoms): from 17 s (36 k-points) to 22 s (75 k-points, spin-polarised) on 4 vCPUs (AMD EPYC), summing to 58 s.", "r²SCAN relaxation (18 atoms, 75 k-points, 5 steps): 17 s on 4 vCPUs (AMD EPYC).", "r²SCAN single point with band energies (18 atoms, 75 k-points, bands at 58 k-points): 14 s on 16 vCPUs (AMD EPYC).", "r²SCAN single point with band energies (18 atoms, 75 k-points, bands at 3 k-points): 12 s on 4 vCPUs (AMD EPYC).", "r²SCAN+SOC single point with band energies (18 atoms, 36 k-points, bands at 10 k-points): 19 s on 16 vCPUs (AMD EPYC).", "Together these used 16 vCPU-minutes."]}}